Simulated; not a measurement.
{"formula": "ZrFe4Pt", "space_group": "F-43m", "property": "electric field gradients and quadrupole couplings", "method": {"name": "r²SCAN", "program": "dft", "known_error": "In our tests on 74 crystals, none a known magnet or with a U, 83 quadrupole couplings lay typically 10% from the measured ones, but small ones can be far off, and in four salts with nearly degenerate d orbitals Fe's Mössbauer splittings were mostly 1.6 to 3 times too large."}, "notes": ["The gradients are for atoms at rest. Vzz is the tensor's principal value of largest size.", "Spin–orbit coupling is left out, which can move the gradients at and beside Pt. In our tests it moved some heavy elements' by next to nothing, and Bi's in Bi₂Se₃ by over half.", "The gradients are those of the magnetic state, whose order, uneven filling of the orbitals or slight distortion can give a site a gradient or an asymmetry that the structure's symmetry forbids. Where it makes a site's atoms differ, the largest is given.", "The remaining notes are on the crystal's structure and ground state.", "r²SCAN puts the magnetic metals Cr, Fe and Co too low in energy beside many of their compounds, so one that has been made can seem unstable, most of all where that element is among its competing phases.", "r²SCAN can give a metal moments that are too large, or that the real one lacks, and can choose the wrong order."], "structure": {"cell": {"a": 6.919}, "sites": [["Zr", "4a", 0, 0, 0], ["Fe", "16e", 0.6246, 0.6246, 0.6246], ["Pt", "4c", 0.25, 0.25, 0.25]], "relaxed_in": "r²SCAN", "starting_structure": "a calculated one from the Alexandria database"}, "values": {"sites": {"Zr": {"Vzz_1e21_V_per_m2": 0.0}, "Fe": {"Vzz_1e21_V_per_m2": -5.93, "asymmetry": 0.0, "Vzz_axis": "along ⟨111⟩"}, "Pt": {"Vzz_1e21_V_per_m2": 0.0}}}, "ground_state": {"method": "r²SCAN", "program": "dft", "energy_above_hull_meV_per_atom": 116, "magnetic_order": "ferromagnetic"}, "notes_on_the_results": {"notes": ["Among the atoms of Fe, Vzz lies along 4 different directions.", "By Löwdin's projections, Fe's d orbitals hold 6.76 electrons, and dxy + dx²−y² − (dxz + dyz)/2 − dz² is −0.08, with z along the axis of Vzz. These counts move charge from anions to cations, so they compare only between sites with like neighbours, and to about 0.03 electron. A positive imbalance makes Vzz more positive, but uneven p orbitals, which aren't counted, often outweigh it."]}, "run_times": {"this_property": ["r²SCAN single point with electric field gradients (6 atoms, 17×17×17 k-mesh, spin-polarised): 31 s on 16 vCPUs (AMD EPYC).", "r²SCAN single point with electric field gradients (6 atoms, 13×13×13 k-mesh, spin-polarised): 54 s on 4 vCPUs (AMD EPYC).", "r²SCAN single point (6 atoms, 10×10×10 k-mesh, spin-polarised): 44 s on 4 vCPUs (AMD EPYC).", "Together these used 15 vCPU-minutes."]}}